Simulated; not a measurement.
{"molecule": "IrO2Br", "what": "How bromodioxoiridium ionises, takes up an electron and breaks into ions, in the gas", "formula": "BrIrO2", "about": "Each species is calculated as one molecule in vacuum, in its lowest form found. Molecules are chosen to fill series, and some have never been made.", "series": ["The ions of MO2Br, in the gas", "The ions of IrO2X, in the gas", "The ions of IrOₙBr, in the gas", "The ions of IrO2Brₙ, in the gas", "Ions by the loss of O from MO2Br, in the gas", "Ions by the loss of O from IrO2X, in the gas", "Ions by the loss of O from IrO2Brₙ, in the gas", "Ions by the loss of Br from MO2Br, in the gas", "Ions by the loss of X from IrO2X, in the gas", "Ions by the loss of Br from IrOₙBr, in the gas"], "method": {"program": "PySCF 2.15.1, with density fitting. Our own code converges most of its orbitals, by direct minimisation, moves the atoms, and does some of its sums in a faster order.", "structures": "Relaxed in ωB97X-D3(BJ) and def2-TZVP (def2-SVP on C and H past 12 atoms), with core potentials beyond Kr, and with diffuse s and p functions for an anion. Differences of its forces gave the harmonic vibrations. Hirshfeld's charges and spins rest on spherical, spin-restricted Hartree–Fock atoms in their ground configurations, with fractional fillings.", "search": "A neutral's shapes, conformers and spins were searched with the learned potential OrbMol-v2, and then with DFT. Each ion was relaxed in its likely spins, first in def2-SVP, from the neutral's structure, from forms that the potential proposed and, with up to 8 atoms, from stretched and bent ones. It's the lowest form that any start reached, even if its bonds changed. Other isomers weren't searched for, and may lie lower.", "energies": "Differences of single points on those structures, with all electrons and scalar relativity (X2C), in x2c-TZVPPall with diffuse s, p and d functions (on H, x2c-TZVPall with a diffuse s). Each electronic state is the lowest found in ωB97X-D3(BJ), and the other methods start from it. Open shells are unrestricted, and so is a singlet where that was found to lower it. The main method is ωB97M-V, whose VV10 term is added after convergence, and B2GP-PLYP is a double hybrid. Each species has the spin that is lowest in ωB97M-V, unless all three other functionals put another lower. PBE0, and r²SCAN more so, tend to spread a hole or an extra electron too widely, which makes such ions too stable. An anion counts only if it holds its electron, in ωB97M-V and at its own structure, since the energy of one that doesn't depends on the basis.", "CCSD(T)": "On BHandHLYP's determinant of the same state, in x2c-QZVPPall with diffuse s to f functions (on H, x2c-TZVPPall with diffuse s and p). The empty orbitals are cut to the natural ones with fillings over about 10⁻⁴, and MP2 adds the rest. The valence is correlated, with the outer core of groups 1 to 12 and the filled d shell of groups 13 and 14. It isn't extrapolated to a complete basis.", "shared_terms": "Every method's value includes the same spin–orbit shift, from two-component X2C with Boettger's screening, in a split-valence basis, with 30% exact and 70% non-collinear Slater exchange, whose spin part is scaled where a transition metal's spin would otherwise change. In tests that scaling itself lowered a state by up to 0.14 eV (2% of an ionisation energy), and which states had it isn't recorded. The shift can also miss much of a degenerate level's lowering, which matters most in small radicals of heavy metals. Adiabatic values and thresholds are for 0 K, with the same unscaled zero-point energies. Vertical ones have none. An affinity is positive where the anion lies below the neutral."}, "checks_against_measurements": ["On 24 measured vertical ionisation energies of transition metals' compounds (d⁰ and d¹⁰ halides and oxides, metallocenes and two carbonyls), ωB97M-V is off by a mean of 0.22 eV (2.3%), which passes the limit of 5% that was set beforehand, as do its trends. It had no case like this one, so this counts as unchecked.", "On 23 measured adiabatic ionisation energies of transition metals' compounds (small oxides, carbonyls, Cp compounds and three monofluorides), ωB97M-V is off by a mean of 0.22 eV (2.9%), which passes the limit of 5% that was set beforehand, as do its trends. It had no case like this one, so this counts as unchecked.", "On 36 measured adiabatic electron affinities of transition metals' compounds (mostly oxides and carbonyls, with only two halides), ωB97M-V is off by a mean of 0.20 eV (9.8%), which passes the limit of 12% that was set beforehand, as do its trends. It had no case like this one, so this counts as unchecked.", "On 14 measured vertical detachment energies (two thirds of them of metal halides' closed-shell anions), ωB97M-V is off by a mean of 0.13 eV (2.7%), but that is too few to judge. It gave no value for 1 more. Its mean signed error is -2.0%, and its largest is 0.22 eV. Its differences between related molecules are 17% off, and 5 of the 5 that are clearly not zero have the right sign. The other methods' mean errors are PBE0-D3(BJ) 11.1% on 14, r²SCAN-D4 15.0% on 14, B2GP-PLYP-D3(BJ) 5.4% on 14, CCSD(T) 1.2% on 14.", "On 16 measured thresholds of dissociative ionisation (of halomethanes, three hydrides and three carbonyls), ωB97M-V is off by a mean of 0.25 eV (2.1%), which passes the limit of 3% that was set beforehand, as do its trends. It had no case like this one, so this counts as unchecked.", "Vertical affinities and the other thresholds have no check of their own."], "check_of_the_search": "120 of these molecules, of up to 25 atoms, were drawn at random and calculated again from other starts, with twice the search. Of 63 main-group ones, 59 kept their ionisation energies and adiabatic affinity within 0.05 eV (about 0.5% of an ionisation energy), and in 1 a value changed by over 0.2 eV or only one search found the ion. Of 57 with a transition metal, 54 kept their ionisation energies and adiabatic affinity within 0.05 eV (about 0.5% of an ionisation energy), and in none a value changed by over 0.2 eV or only one search found the ion.", "check_in_a_second_code": "Psi4 1.11 repeated ωB97M-V's single points for 56 small molecules drawn at random, from its own first guess and with no search for the electronic state. Of 99 adiabatic ionisation energies and affinities, 88 agree within 0.02 eV (about 0.2% of an ionisation energy, or 1% of an affinity), and 9 differ by over 0.1 eV. In 8 of those Psi4's total energies are the higher, as they would be if it stopped in a higher state. The median difference is 0.3 meV. ", "doubts": ["Some of these results are doubtful; see the notes after them."], "ionisation": {"vertical_ionisation_energy": {"eV": {"ωB97M-V": 10.43, "PBE0-D3(BJ)": 10.22, "r²SCAN-D4": 9.97, "B2GP-PLYP-D3(BJ)": 10.08, "CCSD(T)": 10.2}, "agreement": "They agree on its sign, and span 0.46 eV (4% of ωB97M-V's).", "of_which_eV": {"spin–orbit": -0.04}}, "adiabatic_ionisation_energy": {"eV": {"ωB97M-V": 10.27, "PBE0-D3(BJ)": 10.07, "r²SCAN-D4": 9.83, "B2GP-PLYP-D3(BJ)": 10.06, "CCSD(T)": 10.14}, "agreement": "They agree on its sign, and span 0.44 eV (4% of ωB97M-V's).", "of_which_eV": {"zero-point": 0.0, "spin–orbit": -0.05}}, "the_ion's_relaxation_from_the_neutral's_structure_in_ωB97M-V_eV": -0.14, "the_orbital_that_is_emptied_in_ωB97M-V": {"percent_on": {"Br 4p": 57, "Ir 5d": 31, "O 2p": 12}, "rms_radius_Å": 1.8, "without_that_electron_it_is_a": "doublet"}}, "attachment": {"vertical_electron_affinity": {"eV": {"ωB97M-V": 2.34, "PBE0-D3(BJ)": 2.22, "r²SCAN-D4": 2.0, "B2GP-PLYP-D3(BJ)": 1.78, "CCSD(T)": 1.93}, "agreement": "They agree on its sign, and span 0.56 eV (24% of ωB97M-V's).", "of_which_eV": {"spin–orbit": 0.03}}, "adiabatic_electron_affinity": {"eV": {"ωB97M-V": 2.74, "PBE0-D3(BJ)": 2.63, "r²SCAN-D4": 2.52, "B2GP-PLYP-D3(BJ)": 2.34, "CCSD(T)": 2.48}, "agreement": "They agree on its sign, and span 0.40 eV (15% of ωB97M-V's).", "of_which_eV": {"zero-point": 0.02, "spin–orbit": 0.02}}, "anion's_vertical_detachment_energy": {"eV": {"ωB97M-V": 3.1, "PBE0-D3(BJ)": 2.93, "r²SCAN-D4": 2.71, "B2GP-PLYP-D3(BJ)": 3.31, "CCSD(T)": 2.93}, "agreement": "They agree on its sign, and span 0.60 eV (19% of ωB97M-V's).", "of_which_eV": {"spin–orbit": 0.01}}, "the_ion's_relaxation_from_the_neutral's_structure_in_ωB97M-V_eV": -0.39, "the_extra_electron's_orbital_in_the_relaxed_anion_in_ωB97M-V": {"percent_on": {"O 2p": 51, "Ir 5d": 48}, "rms_radius_Å": 1.4, "note": "One of the two states is a broken-symmetry singlet, which can make this orbital too local.", "without_that_electron_it_is_a": "singlet"}}, "breaking": {"a_threshold_is": "The least energy that an electron has to bring, for two parts at rest in their lowest forms. An ion can appear later than that, since no barrier or rate of breaking is calculated, and attachment happens only at the molecule's resonances, which aren't calculated either. A negative threshold means that the step gives out energy. To break a bond into neutrals or an ion pair, an electron usually has to excite the molecule first, which can take several eV more than the energy given. Only the breaks that are listed were calculated, and another, such as one within a ligand or the loss of H2 or HX, may need less.", "breaks": [{"parts": [{"species": "IrOBr", "name": "bromooxoiridium", "spins": {"IrOBr": "singlet", "IrOBr⁺": "doublet", "IrOBr⁻": "doublet"}, "in_ωB97M-V_eV": {"adiabatic ionisation energy": 9.82, "adiabatic electron affinity": 2.73}}, {"species": "O", "name": "oxygen atom", "spins": {"O": "triplet", "O⁺": "quartet", "O⁻": "doublet"}, "in_ωB97M-V_eV": {"adiabatic ionisation energy": 13.79, "adiabatic electron affinity": 1.47}}], "thresholds": [{"bond dissociation energy at 0 K": "IrO2Br → IrOBr + O", "eV": {"ωB97M-V": 4.71, "PBE0-D3(BJ)": 4.9, "r²SCAN-D4": 5.34, "B2GP-PLYP-D3(BJ)": 5.22, "CCSD(T)": 5.02}, "agreement": "They agree on its sign, and span 0.63 eV (13% of ωB97M-V's).", "of_which_eV": {"zero-point": -0.1, "spin–orbit": -0.3}}, {"dissociative ionisation": "e⁻ + IrO2Br → IrOBr⁺ + O + 2 e⁻", "eV": {"ωB97M-V": 14.53, "PBE0-D3(BJ)": 14.58, "r²SCAN-D4": 14.97, "B2GP-PLYP-D3(BJ)": 15.14, "CCSD(T)": 14.87}, "agreement": "They agree on its sign, and span 0.61 eV (4% of ωB97M-V's).", "of_which_eV": {"zero-point": -0.1, "spin–orbit": -0.09}, "dissociation_energy_of_IrO2Br⁺_into_these_in_ωB97M-V_eV": 4.26}, {"dissociative ionisation": "e⁻ + IrO2Br → IrOBr + O⁺ + 2 e⁻", "eV": {"ωB97M-V": 18.5, "PBE0-D3(BJ)": 18.73, "r²SCAN-D4": 19.03, "B2GP-PLYP-D3(BJ)": 18.86, "CCSD(T)": 18.52}, "agreement": "They agree on its sign, and span 0.53 eV (3% of ωB97M-V's).", "of_which_eV": {"zero-point": -0.1, "spin–orbit": -0.29}, "dissociation_energy_of_IrO2Br⁺_into_these_in_ωB97M-V_eV": 8.22}, {"dissociative attachment": "e⁻ + IrO2Br → IrOBr⁻ + O", "eV": {"ωB97M-V": 1.98, "PBE0-D3(BJ)": 2.22, "r²SCAN-D4": 2.74, "B2GP-PLYP-D3(BJ)": 2.79, "CCSD(T)": 2.38}, "agreement": "They agree on its sign, and span 0.81 eV (41% of ωB97M-V's).", "of_which_eV": {"zero-point": -0.11, "spin–orbit": -0.22}, "dissociation_energy_of_IrO2Br⁻_into_these_in_ωB97M-V_eV": 4.72}, {"dissociative attachment": "e⁻ + IrO2Br → IrOBr + O⁻", "eV": {"ωB97M-V": 3.24, "PBE0-D3(BJ)": 3.53, "r²SCAN-D4": 3.85, "B2GP-PLYP-D3(BJ)": 3.84, "CCSD(T)": 3.62}, "agreement": "They agree on its sign, and span 0.61 eV (19% of ωB97M-V's).", "of_which_eV": {"zero-point": -0.1, "spin–orbit": -0.3}, "dissociation_energy_of_IrO2Br⁻_into_these_in_ωB97M-V_eV": 5.98}, {"ion pair": "e⁻ + IrO2Br → IrOBr⁺ + O⁻ + e⁻", "eV": {"ωB97M-V": 13.06, "PBE0-D3(BJ)": 13.21, "r²SCAN-D4": 13.48, "B2GP-PLYP-D3(BJ)": 13.76, "CCSD(T)": 13.48}, "agreement": "They agree on its sign, and span 0.70 eV (5% of ωB97M-V's).", "of_which_eV": {"zero-point": -0.1, "spin–orbit": -0.09}}]}, {"parts": [{"species": "IrO2", "name": "iridium dioxide", "spins": {"IrO2": "doublet", "IrO2⁺": "singlet", "IrO2⁻": "singlet"}, "in_ωB97M-V_eV": {"adiabatic ionisation energy": 10.64, "adiabatic electron affinity": 3.5}}, {"species": "Br", "name": "bromine atom", "spins": {"Br": "doublet", "Br⁺": "triplet", "Br⁻": "singlet"}, "in_ωB97M-V_eV": {"adiabatic ionisation energy": 11.71, "adiabatic electron affinity": 3.23}}], "thresholds": [{"bond dissociation energy at 0 K": "IrO2Br → IrO2 + Br", "eV": {"ωB97M-V": 2.79, "PBE0-D3(BJ)": 3.05, "r²SCAN-D4": 3.34, "B2GP-PLYP-D3(BJ)": 3.14, "CCSD(T)": 2.99}, "agreement": "They agree on its sign, and span 0.55 eV (20% of ωB97M-V's).", "of_which_eV": {"zero-point": -0.05, "spin–orbit": -0.07}}, {"dissociative ionisation": "e⁻ + IrO2Br → IrO2⁺ + Br + 2 e⁻", "eV": {"ωB97M-V": 13.43, "PBE0-D3(BJ)": 13.62, "r²SCAN-D4": 13.73, "B2GP-PLYP-D3(BJ)": 13.35, "CCSD(T)": 13.33}, "agreement": "They agree on its sign, and span 0.40 eV (3% of ωB97M-V's).", "of_which_eV": {"zero-point": -0.05, "spin–orbit": -0.25}, "dissociation_energy_of_IrO2Br⁺_into_these_in_ωB97M-V_eV": 3.16}, {"dissociative ionisation": "e⁻ + IrO2Br → IrO2 + Br⁺ + 2 e⁻", "eV": {"ωB97M-V": 14.5, "PBE0-D3(BJ)": 14.8, "r²SCAN-D4": 15.15, "B2GP-PLYP-D3(BJ)": 14.81, "CCSD(T)": 14.66}, "agreement": "They agree on its sign, and span 0.65 eV (4% of ωB97M-V's).", "of_which_eV": {"zero-point": -0.05, "spin–orbit": -0.12}, "dissociation_energy_of_IrO2Br⁺_into_these_in_ωB97M-V_eV": 4.23}, {"dissociative attachment": "e⁻ + IrO2Br → IrO2⁻ + Br", "eV": {"ωB97M-V": -0.71, "PBE0-D3(BJ)": -0.4, "r²SCAN-D4": -0.17, "B2GP-PLYP-D3(BJ)": -0.29, "CCSD(T)": -0.61}, "agreement": "They agree on its sign, and span 0.54 eV (76% of ωB97M-V's).", "of_which_eV": {"zero-point": -0.05, "spin–orbit": -0.12}, "dissociation_energy_of_IrO2Br⁻_into_these_in_ωB97M-V_eV": 2.03}, {"dissociative attachment": "e⁻ + IrO2Br → IrO2 + Br⁻", "eV": {"ωB97M-V": -0.44, "PBE0-D3(BJ)": -0.21, "r²SCAN-D4": 0.01, "B2GP-PLYP-D3(BJ)": -0.09, "CCSD(T)": -0.27}, "agreement": "They leave its sign open, as one is within 0.05 eV of zero, and span 0.45 eV (102% of ωB97M-V's).", "of_which_eV": {"zero-point": -0.05, "spin–orbit": 0.09}, "dissociation_energy_of_IrO2Br⁻_into_these_in_ωB97M-V_eV": 2.3}, {"ion pair": "e⁻ + IrO2Br → IrO2⁺ + Br⁻ + e⁻", "eV": {"ωB97M-V": 10.2, "PBE0-D3(BJ)": 10.36, "r²SCAN-D4": 10.4, "B2GP-PLYP-D3(BJ)": 10.11, "CCSD(T)": 10.07}, "agreement": "They agree on its sign, and span 0.33 eV (3% of ωB97M-V's).", "of_which_eV": {"zero-point": -0.05, "spin–orbit": -0.1}}]}], "notes": ["In ωB97M-V the lowest dissociative ionisation here is e⁻ + IrO2Br → IrO2⁺ + Br + 2 e⁻, at 13.43 eV. It's the lowest in the other methods too.", "In ωB97M-V the lowest dissociative attachment here is e⁻ + IrO2Br → IrO2⁻ + Br, at -0.71 eV. It's the lowest in the other methods too."]}, "structures": [{"species": "IrO2Br", "spin": "singlet", "spins_relaxed": ["singlet", "triplet", "quintet"], "starts_relaxed": {"by the learned potential": 30, "by DFT": 15}, "in_ωB97X-D3(BJ)": {"parts": [{"part": "Ir", "count": 1, "Hirshfeld_charge_e": 0.51}, {"part": "O", "count": 2, "distances_Å": {"Ir–O": 1.665}, "Hirshfeld_charge_e": -0.21}, {"part": "Br", "count": 1, "distances_Å": {"Ir–Br": 2.348}, "Hirshfeld_charge_e": -0.08}], "angles_degrees": {"Br–Ir–O": [110], "O–Ir–O": [140]}, "zero_point_energy_eV": 0.192, "harmonic_wavenumbers_cm⁻¹": "157 216 261 314 1045 1102", "atoms_Å": "Ir 0.000 0.000 0.000; O 0.725 -1.479 0.244; O -1.508 0.703 0.077; Br 1.600 1.589 -0.654"}}, {"species": "IrO2Br⁺", "spin": "doublet", "⟨S²⟩_in_ωB97M-V": 0.76, "spins_relaxed": ["doublet", "quartet"], "starts_relaxed": {"by the learned potential": 24, "by DFT": 9}, "in_ωB97X-D3(BJ)": {"parts": [{"part": "Ir", "count": 1, "Hirshfeld_charge_e": 0.77, "Hirshfeld_spin": 0.35}, {"part": "O", "count": 2, "distances_Å": {"Ir–O": 1.652}, "Hirshfeld_charge_e": -0.06, "Hirshfeld_spin": 0.1}, {"part": "Br", "count": 1, "distances_Å": {"Ir–Br": 2.265}, "Hirshfeld_charge_e": 0.35, "Hirshfeld_spin": 0.45}], "angles_degrees": {"Br–Ir–O": [114], "O–Ir–O": [132]}, "zero_point_energy_eV": 0.192, "harmonic_wavenumbers_cm⁻¹": "148 185 273 340 1019 1124", "atoms_Å": "Ir 0.000 0.000 0.000; O 0.590 -1.521 0.258; O -1.528 0.615 0.115; Br 1.567 1.512 -0.625"}}, {"species": "IrO2Br⁻", "spin": "doublet", "⟨S²⟩_in_ωB97M-V": 0.76, "spins_relaxed": ["doublet", "quartet"], "starts_relaxed": {"by the learned potential": 44, "by DFT": 16}, "in_ωB97X-D3(BJ)": {"parts": [{"part": "Ir", "count": 1, "Hirshfeld_charge_e": 0.16, "Hirshfeld_spin": 0.56}, {"part": "O", "count": 2, "distances_Å": {"Ir–O": 1.725}, "Hirshfeld_charge_e": -0.42, "Hirshfeld_spin": 0.23}, {"part": "Br", "count": 1, "distances_Å": {"Ir–Br": 2.402}, "Hirshfeld_charge_e": -0.32, "Hirshfeld_spin": -0.01}], "angles_degrees": {"Br–Ir–O": [116], "O–Ir–O": [127]}, "zero_point_energy_eV": 0.168, "harmonic_wavenumbers_cm⁻¹": "134 164 227 294 904 988", "atoms_Å": "Ir 0.000 0.000 0.000; O 0.598 -1.596 0.265; O -1.624 0.549 0.192; Br 1.604 1.639 -0.715"}}], "notes_on_the_results": {"doubts": ["ωB97M-V is 0.42 eV from CCSD(T) for e⁻ + IrO2Br → IrOBr⁺ + O⁻ + e⁻ (and over 0.35 eV for the vertical electron affinity and 2 more thresholds), so the main value is unsure.", "CCSD(T) is unsure, since its triples move it by 0.84 eV for e⁻ + IrO2Br → IrOBr⁻ + O (and over 0.6 eV for 3 more thresholds).", "In the reference determinant of CCSD(T), IrOBr is a mixture of spins (⟨S²⟩ is 0.41, against 0.00 for a pure singlet), which makes CCSD(T) less sure.", "In the reference determinant of CCSD(T), IrOBr⁺ is a mixture of spins (⟨S²⟩ is 0.95, against 0.75 for a pure doublet), which makes CCSD(T) and B2GP-PLYP-D3(BJ) less sure.", "The quartet of IrOBr⁻ lies too close to its doublet to be sure of its spin.", "In the reference determinant of CCSD(T), IrOBr⁻ is a mixture of spins (⟨S²⟩ is 0.90, against 0.75 for a pure doublet), which makes CCSD(T) and B2GP-PLYP-D3(BJ) less sure.", "In ωB97M-V, IrO2Br at the anion's structure is a mixture of spins (⟨S²⟩ is 0.42, against 0.00 for a pure singlet), and no energy is corrected for that."]}, "run_times": ["search over shapes, conformers and spins, with the learned potential OrbMol-v2, 3 runs (3 to 4 atoms): 20 to 24 s each on 4 vCPUs (AMD EPYC).", "ωB97X-D3(BJ) relaxations of a neutral species, with its vibrations, and its single points in four functionals and with spin–orbit coupling, and its ions at that structure, its Hartree–Fock orbitals and its dipole in small fields, in PySCF, 5 runs (1 to 4 atoms): 18 to 1,392 s each on 4 vCPUs (AMD EPYC).", "CCSD(T) in a quadruple-zeta basis, in PySCF, 6 runs (4 atoms): 190 to 846 s each on 16 vCPUs (AMD EPYC, Intel Xeon).", "search over the ions' shapes, conformers and spins, with the learned potential OrbMol-v2, 3 runs (3 to 4 atoms): 20 to 36 s each on 4 vCPUs (AMD EPYC).", "ωB97X-D3(BJ) relaxations of a cation, with its vibrations, and its single points in four functionals and with spin–orbit coupling, in PySCF, 5 runs (1 to 4 atoms): 7 to 1,035 s each on 4 vCPUs (AMD EPYC, Intel Xeon).", "ωB97X-D3(BJ) relaxations of an anion, with its vibrations, and its single points in four functionals and with spin–orbit coupling, in PySCF, 5 runs (1 to 4 atoms): 10 to 2,034 s each on 4 vCPUs (AMD EPYC).", "CCSD(T) in a quadruple-zeta basis, in PySCF, 12 runs (3 atoms): 68 to 510 s each on 8 vCPUs (AMD EPYC, Intel Xeon).", "CCSD(T) in a quadruple-zeta basis, in PySCF, 6 runs (1 atoms): 5 to 16 s each on 4 vCPUs (AMD EPYC).", "a repeat of a neutral's Hartree–Fock orbitals, in PySCF (4 atoms): 10 s on 16 vCPUs (AMD EPYC).", "a repeat of two charges' ωB97M-V single points, for the orbital between them, in PySCF (4 atoms): 59 s on 4 vCPUs (AMD EPYC)."]}